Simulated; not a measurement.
{"formula": "RbCeCoO4", "space_group": "P2_1/m", "property": "magnetic ground state among collinear orders", "method": {"name": "r²SCAN+U (U = 1 eV on Ce and 2.3 eV on Co)", "program": "dft", "known_error": "On oxides and halides with a U in our tests, it told rightly whether a magnet has a net moment or is an antiferromagnet in 158 of 184, missed measured ordered moments by 0.3 μB on average, and gave an order to 10 of 11 that really have none."}, "notes": ["The moments are spins alone, and a site's is that within a sphere whose radius is about 0.4 of its atom's shortest bond.", "A label such as O1 counts that element's sites, in the structure's order.", "In our tests on oxides, the gap in r²SCAN with a U missed measured ones by 0.5 eV on average, and was about as often too wide as too narrow."], "caution": "Some of these results are doubtful; see the notes after them.", "values": {"magnetic_order": "antiferromagnetic", "kind_of_order_is_decided_in_this_method": true, "net_moment_μB_per_formula_unit": 0.0, "site_moments_μB": {"Co": [2.69, -2.69], "O1": [0.19, -0.19], "O2": [0.29, -0.29], "O3": [0.16, -0.16]}, "list_of_orders": [{"order": "the ground state's order (spins opposed in half of the Co–Co pairs at 4.68 Å, half at 5.24 Å and none at 5.62 Å)", "energy_meV_per_magnetic_atom": -3.4}, {"order": "spins opposed in half of the Co–Co pairs at 4.68 Å, half at 5.24 Å and all at 5.62 Å", "energy_meV_per_magnetic_atom": -2.2}, {"order": "spins opposed in all of the Co–Co pairs at 4.68 Å, none at 5.24 Å and none at 5.62 Å", "energy_meV_per_magnetic_atom": -1.6}, {"order": "spins opposed in all of the Co–Co pairs at 4.68 Å, all at 5.24 Å and none at 5.62 Å", "energy_meV_per_magnetic_atom": -1.6}, {"order": "parallel spins", "energy_meV_per_magnetic_atom": 0}]}, "structure": {"cell": {"a": 5.619, "b": 5.739, "c": 7.55, "beta": 103.87}, "sites": [["Rb", "2e", 0.1472, 0.25, 0.098], ["Ce", "2e", 0.8018, 0.25, 0.5285], ["Co", "2e", 0.3691, 0.25, 0.7023], ["O", "2e", 0.41, 0.25, 0.455], ["O", "2e", 0.6878, 0.25, 0.8033], ["O", "4f", 0.135, 0.013, 0.682]], "relaxed_in": "r²SCAN+U (U = 1 eV on Ce and 2.3 eV on Co)", "starting_structure": "a calculated one from the Alexandria database"}, "ground_state": {"method": "r²SCAN+U", "program": "dft", "energy_above_hull_meV_per_atom": 134}, "notes_on_the_results": {"notes": ["By their coarse meshes of k-points, the list's energies can be several meV off.", "Spins are opposed in half of the Co–Co pairs at 4.68 Å and in half at 5.24 Å. The spins form alternating (011) layers, 4.5 Å apart.", "This is the lowest state found from 11 collinear starts. The list's distances and energies, per Co, are from rougher runs with fewer k-points, on the structure relaxed from parallel spins. With the full k-points, and relaxed only where that promised a gain, this state lies 3.4 meV per Co below parallel spins. Relaxing this order promised next to no gain, so its structure is the one to which the parallel start relaxed. The list leaves out further states, from −0.5 up.", "The electrons with a U may settle in several states, and this is the lowest that a search found in this cell."]}}